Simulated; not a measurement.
{"formula": "La3FeInS7", "space_group": "P6_3", "property": "altermagnetism and spin splitting", "method": {"name": "r²SCAN", "program": "dft", "known_error": "Its classing of a given order agreed with a second analysis for all 137 antiferromagnets in our tests, and r²SCAN overstated the largest splitting by 40% in the one metal that we set against photoemission (Yang et al., arXiv:2405.12575)."}, "notes": ["These values belong to the calculated collinear order, which may well not be the real one, and another order would have others.", "A mean splitting is over a k-mesh with points where symmetry allows no splitting, which in our tests made it typically 5% too low, and can hide most of a small one.", "The remaining notes are on the crystal's structure and ground state.", "r²SCAN can choose the wrong magnetic order, or give one to a crystal that really has none."], "caution": "The crystal's structure or ground state is in some doubt; see the notes after the results.", "values": {"is_altermagnet": true, "largest_spin_moment_within_a_sphere_μB": 3.39, "wave_type": "d", "mean_splitting_in_the_top_1_eV_of_filled_states_eV": 0.013, "mean_splitting_in_the_bottom_1_eV_of_empty_states_eV": 0.008, "largest_splitting_in_those_filled_states_eV": 0.093, "is_clearly_below_other_sorts_of_order": false, "best_other_order_less_best_altermagnet_meV_per_magnetic_atom": null}, "structure": {"cell": {"a": 10.179, "c": 6.337}, "sites": [["La", "6c", 0.1497, 0.3737, 0], ["Fe", "2a", 0, 0, 0.3109], ["In", "2b", "1/3", "2/3", 0.4275], ["S", "2b", "1/3", "2/3", 0.8067], ["S", "6c", 0.0829, 0.5683, 0.2613], ["S", "6c", 0.0939, 0.2268, 0.5722]], "relaxed_in": "r²SCAN", "starting_structure": "a measured one from the Crystallography Open Database"}, "ground_state": {"method": "r²SCAN", "program": "dft", "energy_above_hull_meV_per_atom": 13, "magnetic_order": "antiferromagnetic", "kind_of_order_is_decided_in_this_method": false}, "notes_on_the_results": {"notes": ["In the calculated order, spins are opposed in all of the Fe–Fe pairs at 3.17 Å. The real crystal's pattern can be another.", "It is an altermagnet, of d-wave type. No translation or inversion takes one spin's atoms to the other's, but a twofold screw rotation does. So the two spins' bands are split, with a sign that changes across two surfaces through Γ. Of the orders that were searched, the best that isn't an altermagnet came out no higher than it. That compares the best order of each sort on the structure and k-points of the search's rougher runs, and so leaves out what each gains by relaxing. Some planes of its magnetic atoms lie 8.8 Å apart, and with the spins reversed in every other period across those it would be no altermagnet. With no atom moved, that order came out no higher than it.", "The splittings leave out spin–orbit coupling, and are between each band and the same band of the other spin at its k-point. The largest splitting found in the top 1 eV of the filled states is 0.093 eV, between −0.95 and −0.86 eV from the valence top, at a point near k = (0.26, 0.14, 0.3). Bands are paired in order of energy, which understates a splitting where they cross. Here k is in the reciprocal axes of the conventional cell.", "The remaining notes are on the crystal's structure and ground state.", "The magnetic order is undecided, since the states that were compared may fill their orbitals differently.", "A distortion to a lower symmetry strains the crystal by up to 0.6% and shifts atoms by up to 0.04 Å, which is averaged out in the structure that is given.", "Without a U, the gap in r²SCAN of a compound with moments on an open d shell can be several times too narrow."]}, "run_times": {"this_property": ["r²SCAN single point, 2 runs (spin-polarised): 94 s (48 atoms, 30 k-points) and 4.2 min (96 atoms, 15 k-points) on 16 vCPUs (AMD EPYC)."]}}